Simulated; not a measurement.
{"formula": "Sc2RhCuGa4", "space_group": "Amm2", "property": "surface energy and work function", "of": {"face": "(1 0 2)", "terminations": ["Sc, with 2 Ga at 0.81 Å beneath it as cut", "Sc, with Ga at 0.76 Å beneath it as cut"]}, "method": {"name": "r²SCAN on a slab", "program": "dft", "known_error": "In our r²SCAN tests, work functions were 0.2 eV too low on average and up to 0.7 (37 faces of 16 crystals), and five elements' mean surface energies within 21% of measurement; compounds' are untested."}, "notes": ["The surface stress is rough: in our test on one face of a metal, it went from 0.8 to 1.9 N/m with the mesh and the thickness.", "The cut breaks 24.0 Sc–Ga (2.86 to 3.10 Å), 6.0 Sc–Cu (2.92 Å), 6.0 Sc–Rh (2.93 Å), 3.0 Cu–Ga (2.49 Å), 3.0 Ga–Ga (2.63 Å), 3.0 Rh–Ga (2.53 Å) and 3.0 Sc–Sc (3.60 Å) bonds per nm², for the two new faces together.", "The slab's two sides differ, so its energy and stress are their means, and any pair of numbers is in the order of the terminations.", "The slab is bare and stoichiometric. A learned potential (PET-OMat) chose its cut and starting positions, from which r²SCAN relaxed it, with its middle held. A reconstruction may have been missed, and no other thickness was tried."], "structure": {"cell": {"a": 6.494, "b": 4.118, "c": 9.677}, "sites": [["Sc", "2a", 0, 0, 0], ["Sc", "2b", 0.5, 0, 0.1598], ["Rh", "2a", 0, 0, 0.2842], ["Cu", "2b", 0.5, 0, 0.8738], ["Ga", "4c", 0.2032, 0, 0.7106], ["Ga", "4c", 0.3043, 0, 0.4472]], "relaxed_in": "r²SCAN", "starting_structure": "a calculated one from the Open Quantum Materials Database", "slab": {"atoms": 24, "thickness_A": 11.6, "surface_cell": {"a": 4.12, "b": 8.36, "gamma": 75.7}}}, "values": {"mean_surface_energy_J_per_m2": 1.52, "work_function_eV": [3.86, 3.78], "mean_tensile_surface_stress_averaged_over_directions_N_per_m": 1.5, "outer_atoms_move_out_from_slab_middle_A": [{"Sc": -0.29}, {"Sc": -0.22}]}, "ground_state": {"method": "r²SCAN", "program": "dft", "energy_above_hull_meV_per_atom": 1, "magnetic_order": "none"}, "notes_on_the_results": {"notes": ["Another cut of this face gives 1.58 J/m², as the mean of its two sides."]}, "run_times": {"this_property": ["The learned potential PET-OMat, first guess at the structure, which DFT may not use (8 atoms): 5 s on 4 vCPUs (AMD EPYC).", "The learned potential PET-OMat, screening and relaxations of candidate slabs, 3 runs (at most 112 atoms): from 46 s (1 face) to 5.0 min (13 faces) on 16 vCPUs, summing to 6.7 min.", "r²SCAN relaxation in a fixed cell, 5 runs (cell with vacuum, 5 steps): from 30 s (16 atoms, 81 k-points) to 1.9 min (48 atoms, 27 k-points) on 16 vCPUs (Intel Xeon), summing to 6.6 min.", "r²SCAN single point, 10 runs: from 26 s (8 atoms, 1,764 k-points) to 2.7 min (16 atoms, 952 k-points) on 16 vCPUs (Intel Xeon), summing to 14 min.", "Together these used 7.2 vCPU-hours.", "These runs were for 5 cuts of its faces together."]}}